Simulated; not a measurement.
{"formula": "Sc2ZrCu3Al3", "space_group": "Amm2", "property": "plasma frequency and Fermi velocity", "method": {"name": "r²SCAN", "program": "The DFT code and BoltzTraP2 26.3.1", "known_error": "In our tests on 28 metals, its plasma frequencies missed the measured ones by 13% in the median and were mostly too high, most of all in the magnets Fe and FeSn, at 1.7 and 2.6 times the measured."}, "notes": ["BoltzTraP2 interpolated the bands from 593 irreducible k-points. The sums over the Fermi surface are at 300 K, without spin–orbit coupling. The plasma frequency is Drude's, unscreened. All electrons are taken to have one mean free path λ, which isn't calculated. Correlations that make electrons heavier are left out."], "structure": {"cell": {"a": 3.816, "b": 11.669, "c": 6.681}, "sites": [["Sc", "4d", 0, 0.2071, 0], ["Zr", "2a", 0, 0, 0.3781], ["Cu", "2a", 0, 0, 0.7956], ["Cu", "4e", 0.5, 0.1675, 0.293], ["Al", "2b", 0.5, 0, 0.0398], ["Al", "4e", 0.5, 0.1209, 0.6696]], "relaxed_in": "r²SCAN", "starting_structure": "a calculated one from the Open Quantum Materials Database"}, "values": {"plasma_frequency_eV": 3.17, "rms_fermi_velocity_1e5_m_per_s": 3.58, "resistivity_times_mean_free_path_1e-16_ohm_m2": 18.6, "lowest_plasma_frequency_eV": 2.33, "highest_plasma_frequency_eV": 4.31, "resistivity_times_mean_free_path_along_best_axis_1e-16_ohm_m2": 10.3, "resistivity_times_mean_free_path_along_worst_axis_1e-16_ohm_m2": 33.0}, "ground_state": {"method": "r²SCAN", "program": "dft", "energy_above_hull_meV_per_atom": 1, "magnetic_order": "none"}, "notes_on_the_results": {"notes": ["The plasma frequency is 4.31 eV along a, 2.50 along b and 2.33 along c, with a root mean square of 3.17. On their own k-mesh, these sums have 0.50 states per eV and atom at the Fermi level.", "The resistivity times λ is 10.3 × 10⁻¹⁶ Ω m² along a, 29.5 along b and 33.0 along c, with a harmonic mean of 18.6."]}, "run_times": {"this_property": ["r²SCAN single point with band energies (9 atoms, 300 k-points, bands at 92 k-points): 25 s on 4 vCPUs (AMD EPYC).", "r²SCAN single point with band energies, 4 runs (9 atoms, 300 k-points): from 15 s (bands at 234 k-points) to 21 s (bands at 593 k-points) on 16 vCPUs (AMD EPYC), summing to 74 s.", "BoltzTraP2, band interpolation and Boltzmann transport, 3 runs (9 atoms, 7 bands): from 5 s (92 irreducible k-points) to 7 s (593 irreducible k-points) on 4 vCPUs (AMD EPYC), summing to 18 s.", "Together these used 23 vCPU-minutes."]}}